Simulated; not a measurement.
{"formula": "LaPtI", "space_group": "P-3m1", "property": "relaxed structure and formation energy", "method": {"name": "r²SCAN+rVV10", "program": "our DFT code", "known_error": "On layered crystals in our tests, it missed measured formation enthalpies by 0.08 eV per atom and volumes by 1.9% on average. Its competing phases and elements may have used any of our builds. Put on one zero, their energies agreed within 0.13 meV per atom in nine of ten, but about one magnetic run in fifty ended in another state."}, "notes": ["The values with spin–orbit coupling rest on a further run, with no atom moved. All the others leave it out. In our tests on six compounds, our DFT code and VASP differed by 0.01 eV per atom on average in the coupling's effect on the formation energy.", "The hull is built from a list of measured and predicted phases of these elements, in the same method. Most of those were relaxed by a learned potential and then loosely by DFT, which in a few left the potential's cell as it was.", "In our tests the cohesive energies of 22 transition metals missed by 0.4 eV per atom on average, and a compound carries its elements' errors in proportion.", "The formation energy is relative to double hcp La, fcc Pt and solid I₂.", "Our list of phases has no other structure of this formula, so none was compared.", "In our tests on compounds of Rh, Ir, Pd, Pt or Au with oxygen or a halogen, the gap in r²SCAN+rVV10 was typically 30 to 50% narrower than HSE06's, which may itself be too wide."], "values": {"formation_energy_eV_per_atom": -1.446, "energy_above_hull_meV_per_atom": 0, "cohesive_energy_eV_per_atom": 5.38, "band_gap_eV": 1.22, "gap_is_direct": false, "least_direct_gap_eV": 1.36, "density_g_per_cm3": 7.88, "volume_Å3_per_atom": 32.38, "magnetic_order": "none", "formation_energy_with_spin_orbit_eV_per_atom": -1.414, "band_gap_with_spin_orbit_eV": 1.13, "least_direct_gap_with_spin_orbit_eV": 1.28, "dimensions_of_bonding": 2, "is_polar": false, "nearest_neighbours_Å": {"Pt–Pt": 2.69, "La–Pt": 2.96, "La–I": 3.33}, "neighbours": {"La": "6 Pt (3 at 2.96 and 3 at 3.51 Å), 3 I at 3.33 Å and 1 La at 3.96 Å", "Pt": "3 Pt at 2.69 Å and 6 La (3 at 2.96 and 3 at 3.51 Å)", "I": "3 La at 3.33 Å [ILa₃ trigonal pyramid]"}, "lowest_mixture_of_other_formulas": [{"formula": "LaI3", "space_group": "Cmcm", "share_of_atoms": 0.444, "formation_energy_eV_per_atom": -1.773, "structure_is_from": "the Materials Project"}, {"formula": "LaPt2", "space_group": "Fd-3m", "share_of_atoms": 0.333, "formation_energy_eV_per_atom": -1.15, "structure_is_from": "the Materials Project"}, {"formula": "LaPt", "space_group": "Cmcm", "share_of_atoms": 0.222, "formation_energy_eV_per_atom": -1.237, "structure_is_from": "the Materials Project"}], "energy_above_that_mixture_meV_per_atom": 0}, "structure": {"cell": {"a": 4.39, "c": 11.638}, "sites": [["La", "2c", 0, 0, 0.1702], ["Pt", "2d", "1/3", "2/3", 0.0387], ["I", "2d", "1/3", "2/3", 0.6447]], "relaxed_in": "r²SCAN+rVV10", "before_relaxation": {"source": "a calculated one from the Alexandria database", "space_group": "P-3m1", "cell": {"a": 4.449, "c": 12.099}, "sites": [["La", "2c", 0, 0, 0.1629], ["Pt", "2d", "1/3", "2/3", 0.037], ["I", "2d", "1/3", "2/3", 0.6598]]}}, "notes_on_the_results": {"notes": ["DFT reaches this structure both by itself and after a learned potential has taken the relaxation's first steps. No distortion of lower symmetry was looked for, except any that an order of spins or orbitals brings, so the crystal may be unstable against one.", "Through its 3 I, La shares corners with 6 La (La–I–La 83°). That count leaves out Pt.", "The strongest bonds, judged by their lengths, form layers, and the shortest contact between those is I–I at 4.21 Å.", "No moments survive from a start with parallel spins.", "The band gap is indirect, from Γ to a point near k = (0, 0.36, 0.3). The least direct gap lies at a point near k = (0, 0.33, 0.33). Here k is in the reciprocal axes of the conventional cell."]}, "run_times": {"relaxation_and_ground_state": ["The learned potential PET-MAD, first guess at the structure, which DFT may not use (6 atoms): 15 s on 4 vCPUs (AMD EPYC).", "Our DFT code, r²SCAN+rVV10 single point, 3 runs (6 atoms): from 4 s (36 k-points) to 11 s (50 k-points, spin-polarised) on 4 vCPUs (AMD EPYC), summing to 25 s.", "Our DFT code, r²SCAN+rVV10 relaxation, 2 runs (6 atoms): 10 s (36 k-points, 6 steps) and 19 s (144 k-points, 7 steps) on 4 vCPUs (AMD EPYC).", "Our DFT code, r²SCAN+rVV10 relaxation (6 atoms, 243 k-points, 3 steps): 9 s on 16 vCPUs (AMD EPYC).", "Our DFT code, r²SCAN+rVV10 single point with band energies, 3 runs (6 atoms, 54 k-points): from 8 s (bands at 15 k-points) to 12 s (bands at 48 k-points) on 4 vCPUs (AMD EPYC), summing to 29 s.", "Our DFT code, r²SCAN+rVV10+SOC single point with band energies (6 atoms, 36 k-points, bands at 12 k-points): 13 s on 4 vCPUs (AMD EPYC).", "Together these used 9.8 vCPU-minutes."]}}